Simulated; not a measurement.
{"material": "amorphous Sn₇₂Si₂₈ oxide", "family": "amorphous oxide semiconductors", "design": {"base": "Sn", "second": "Si", "second_percent": 28, "third": null, "third_percent": 0, "fourth": null, "fourth_percent": 0}, "nominal_atomic_percent": {"O": 66.67, "Si": 9.33, "Sn": 24.0}, "method": "One cell of this glass, which learned potentials quenched from the melt and DFT then relaxed. One cell's values scatter about the glass's. Springs kept the hot anions from pairing. So fast a quench leaves more disorder than a real glass has, and the composition may really crystallise or unmix. VASP then calculated the cells in r²SCAN+rVV10 at one k-point, without spin. A cell counts as relaxed if no force is over 0.15 eV/Å. A learned potential proposes how the ions follow a strain or a field, and directions in which it slides are pinned. That can leave one cell's modulus a fifth too high. The moduli are Voigt's averages, an upper bound. Neighbours are counted within 1.32 times the cation's usual distance to its three nearest anions, and their means are over the cations. The mean bond length averages each kind of bond's median. The formation energy is from the elements' crystals and molecules, whose runs had their own cutoff and k-meshes, with no correction. The electrons' responses are plain r²SCAN's. ε∞ is from our DFT code, by perturbation theory on a 3×3×3 mesh, with the cells as VASP had relaxed them. The ions' part of κ is VASP's, with Born charges from a finite field at one k-point. The spectrum is VASP's, of independent electrons on a 3×3×3 mesh, with the empty bands raised by HSE06's shift. Tauc's line is fitted where α is 30,000 to 200,000 per cm, and no gap is given where it ends well below the cells' lowest transitions. The index is at 633 nm, from our DFT code's ε∞, with that spectrum's dispersion.", "check_against_measurements": {"summary": "Against measurements on dense films and bulk glasses of oxides and oxynitrides, this method's mean error, and its root-mean-square error in a change, were: density 1% low and 5% (45 cases); Young's modulus 18% low and 21% (29 cases); index 1% high and 3% (34 cases); dielectric constant κ 3% low and 37% (76 cases); Tauc gap 13% low and 23% (31 cases, and 1 with no value). Over amorphous materials of all sorts, they were 1% high and 2% for 50 bond lengths, and 1% high and 13% for 53 coordination numbers. No formation energy or thermal conductivity was compared. Those cases had ε∞ from VASP's finite field at one k-point, so the index and κ with our DFT code's ε∞ haven't been compared with measurements.", "properties": {"density": {"bar": "met", "least_change_taken_as_resolved": "12%"}, "Young's modulus": {"bar": "missed, with an error in a change of 21% (23% among films), against a bar of 11% and 64% for predicting no change", "least_change_taken_as_resolved": "26%"}, "refractive index": {"bar": "missed, with an error in a change of 4.1% among films, against a bar of 3.5% and 19% for predicting no change", "least_change_taken_as_resolved": "7%"}, "dielectric constant κ": {"bar": "missed, with an error in a change of 37% (45% among films), against a bar of 15% and 90% for predicting no change", "least_change_taken_as_resolved": "57%"}, "mean bond length": {"bar": "missed, with an error in a change of 2.7% among films, against a bar of 2% and 22% for predicting no change", "least_change_taken_as_resolved": "4%"}, "mean coordination number": {"bar": "missed, with an error in a change of 13% (15% among films), against a bar of 10% and 69% for predicting no change", "least_change_taken_as_resolved": "17%"}}}, "atoms_in_the_cell": {"O": 66, "Si": 9, "Sn": 24}, "density_g_per_cm3": 4.808, "youngs_modulus_gpa": 92.675, "mean_coordination": 5.273, "mean_bond_length_angstrom": 1.977, "formation_energy_ev_per_atom": -1.999, "static_dielectric_constant": 9.766, "refractive_index": 1.845, "bulk_modulus_gpa": 79.779, "shear_modulus_gpa": 35.47, "electronic_dielectric_constant": 3.288, "hse06_gap_between_levels_at_gamma_ev": 2.967, "failures": [], "structure_from_the_learned_potential": {"cubic_cell_side_angstrom": 11.298, "positions_angstrom": {"O": [[1.298, 10.633, 4.012], [9.809, 10.819, 4.51], [6.72, 2.163, 3.298], [9.145, 2.084, 4.572], [3.835, 10.284, 4.256], [2.251, 4.763, 4.26], [2.641, 1.505, 0.391], [0.757, 10.634, 7.735], [4.949, 11.085, 7.95], [5.61, 5.954, 3.844], [5.507, 2.565, 7.81], [7.229, 0.847, 8.805], [9.207, 8.24, 11.172], [5.217, 0.817, 5.38], [1.427, 6.805, 6.454], [9.739, 6.067, 1.513], [10.998, 1.263, 9.065], [7.624, 8.57, 4.853], [6.938, 10.726, 3.591], [9.519, 10.746, 10.481], [2.821, 10.475, 1.61], [11.163, 3.58, 5.476], [7.032, 3.418, 9.418], [2.481, 1.876, 3.166], [2.477, 0.46, 6.056], [3.824, 7.092, 2.054], [6.731, 4.304, 1.3], [2.253, 9.1, 5.936], [10.857, 8.242, 8.848], [4.766, 7.606, 8.755], [10.582, 1.337, 6.523], [4.253, 5.635, 6.776], [11.187, 4.174, 2.651], [9.186, 0.607, 2.212], [9.746, 3.426, 10.629], [5.263, 8.501, 6.35], [7.848, 1.765, 0.257], [10.727, 6.36, 4.022], [4.848, 9.622, 11.15], [2.64, 2.04, 8.465], [0.241, 1.106, 0.227], [8.807, 3.325, 6.918], [2.776, 10.779, 10.0], [8.131, 5.948, 10.702], [10.717, 8.741, 5.652], [6.278, 4.018, 5.381], [8.65, 4.782, 3.568], [7.114, 10.593, 6.552], [1.259, 7.999, 3.085], [5.177, 1.548, 10.394], [7.387, 7.285, 1.631], [7.538, 10.148, 1.185], [8.455, 8.142, 7.478], [9.482, 10.62, 7.721], [9.463, 8.779, 2.679], [7.079, 5.82, 7.87], [0.115, 10.188, 1.776], [3.595, 2.805, 5.537], [5.065, 0.777, 1.899], [2.421, 8.265, 8.313], [2.24, 8.019, 11.081], [4.676, 3.731, 3.282], [3.451, 7.082, 4.613], [5.46, 8.561, 3.442], [0.011, 1.462, 3.261], [7.007, 9.513, 8.976]], "Si": [[4.634, 7.171, 3.44], [10.052, 5.311, 2.947], [8.595, 6.848, 0.649], [10.814, 0.321, 7.72], [6.166, 2.024, 9.264], [2.491, 10.486, 5.112], [6.54, 10.847, 8.094], [9.886, 2.686, 5.919], [9.811, 0.939, 3.679]], "Sn": [[2.56, 8.521, 1.602], [7.379, 8.829, 2.85], [4.566, 1.79, 3.723], [3.55, 8.854, 9.842], [1.34, 6.503, 4.501], [5.68, 10.1, 5.044], [7.932, 4.015, 11.128], [0.712, 8.645, 7.315], [8.856, 9.561, 6.006], [9.14, 9.089, 9.213], [4.272, 4.642, 5.081], [6.972, 4.014, 7.232], [9.557, 9.952, 1.015], [6.5, 7.662, 7.79], [3.907, 1.416, 7.016], [1.397, 0.596, 1.914], [6.765, 4.214, 3.269], [1.664, 1.146, 9.895], [4.163, 0.164, 0.186], [7.112, 0.749, 1.941], [9.724, 1.489, 10.735], [3.488, 7.463, 6.785], [11.116, 9.33, 3.706], [1.049, 3.166, 3.931]]}}, "structure_relaxed_by_dft": {"cubic_cell_side_angstrom": 11.282, "positions_angstrom": {"O": [[1.283, 10.625, 3.992], [9.788, 10.802, 4.496], [6.722, 2.161, 3.299], [9.129, 2.093, 4.568], [3.83, 10.298, 4.24], [2.25, 4.764, 4.253], [2.63, 1.501, 0.398], [0.761, 10.618, 7.733], [4.938, 11.058, 7.934], [5.606, 5.946, 3.839], [5.49, 2.556, 7.808], [7.226, 0.85, 8.788], [9.19, 8.234, 11.155], [5.216, 0.834, 5.382], [1.42, 6.796, 6.442], [9.742, 6.061, 1.494], [10.975, 1.266, 9.051], [7.63, 8.528, 4.844], [6.941, 10.712, 3.6], [9.497, 10.734, 10.462], [2.816, 10.46, 1.627], [11.164, 3.576, 5.473], [7.017, 3.415, 9.41], [2.482, 1.868, 3.16], [2.459, 0.474, 6.044], [3.822, 7.074, 2.04], [6.723, 4.296, 1.307], [2.242, 9.095, 5.908], [10.845, 8.239, 8.844], [4.784, 7.59, 8.767], [10.566, 1.331, 6.508], [4.247, 5.641, 6.759], [11.193, 4.176, 2.646], [9.172, 0.61, 2.204], [9.736, 3.429, 10.625], [5.255, 8.496, 6.34], [7.832, 1.759, 0.255], [10.707, 6.362, 4.015], [4.831, 9.587, 11.168], [2.648, 2.031, 8.478], [0.227, 1.107, 0.24], [8.8, 3.329, 6.918], [2.769, 10.752, 9.984], [8.115, 5.942, 10.676], [10.711, 8.734, 5.648], [6.27, 4.004, 5.38], [8.645, 4.767, 3.549], [7.107, 10.571, 6.541], [1.261, 7.986, 3.069], [5.178, 1.518, 10.392], [7.379, 7.271, 1.631], [7.515, 10.134, 1.182], [8.446, 8.126, 7.469], [9.468, 10.6, 7.71], [9.446, 8.762, 2.671], [7.071, 5.809, 7.824], [0.111, 10.164, 1.758], [3.57, 2.813, 5.546], [5.055, 0.765, 1.91], [2.435, 8.256, 8.293], [2.227, 8.003, 11.054], [4.666, 3.722, 3.273], [3.442, 7.089, 4.6], [5.449, 8.557, 3.436], [0.007, 1.47, 3.249], [6.996, 9.502, 8.974]], "Si": [[4.629, 7.162, 3.43], [10.045, 5.307, 2.932], [8.587, 6.841, 0.64], [10.798, 0.319, 7.707], [6.155, 2.017, 9.26], [2.478, 10.486, 5.094], [6.533, 10.829, 8.083], [9.877, 2.688, 5.916], [9.794, 0.944, 3.676]], "Sn": [[2.565, 8.503, 1.589], [7.368, 8.811, 2.852], [4.554, 1.781, 3.715], [3.559, 8.831, 9.827], [1.333, 6.5, 4.492], [5.664, 10.103, 5.04], [7.919, 4.012, 11.118], [0.716, 8.628, 7.31], [8.846, 9.542, 5.99], [9.124, 9.077, 9.203], [4.263, 4.632, 5.074], [6.964, 3.994, 7.229], [9.533, 9.949, 1.018], [6.493, 7.651, 7.778], [3.893, 1.42, 7.011], [1.383, 0.583, 1.919], [6.757, 4.206, 3.275], [1.659, 1.132, 9.888], [4.15, 0.152, 0.2], [7.1, 0.751, 1.941], [9.708, 1.49, 10.718], [3.48, 7.465, 6.751], [11.096, 9.305, 3.695], [1.06, 3.161, 3.927]]}}, "run_times": ["r²SCAN response to a field in our DFT code, 4 runs (99 to 102 atoms): 29 to 35 s each on one H100."]}